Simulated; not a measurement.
{"series": "Capture at the (+1/0) level of interstitial Ta, in several hosts", "what_changes": "the host", "about": "These values are gathered from the members' own records, and the series may have further members that aren't given here. A pair of members is compared in the methods that have both. The methods disagree on it if two put it in opposite orders, each by more than any stated margin, and it's otherwise too close to tell if one is within that margin. Signs are counted likewise. A percentage is null where the mean size is within the margin. Agreement between methods doesn't show that they're right.", "quantities": [{"quantity": "the level above the valence band, in eV", "methods_and_checks": ["DFT, in supercells of 120 to 224 sites, with the screened hybrid HSE06, r²SCAN with 1/ε∞ of exact exchange (DD-r²SCAN), the middle-range hybrid HISS and plain r²SCAN. Each has its own band edges and its own curves, along the line between the two charges' minima. A small v is a vacancy. HSE06's levels passed their lab check, missing 55 measured ones, mostly in Si, Ge and GaN, by 0.13 eV on average (10% of the gap), while HISS's and r²SCAN's failed it. HSE06's differences within a host missed by 0.14 eV, nearly their own mean size, its only three in oxides were about 0.4 eV too shallow, and no gate oxide or silicon nitride was checked."], "members": [{"member": "Ta_i in silicon", "note": "Its own record has further notes.", "DD-r²SCAN": 0.59, "HISS": 0.88, "r²SCAN": 0.35}, {"member": "Ta_i in zinc-blende GaAs", "note": "It's outside the gap in r²SCAN.", "HSE06": 1.29, "DD-r²SCAN": 1.27, "HISS": 1.55, "r²SCAN": 1.02}, {"member": "Ta_i in 4H-SiC", "note": "Its own record has further notes.", "HSE06": 2.35, "DD-r²SCAN": 2.5, "HISS": 2.76, "r²SCAN": 1.96}, {"member": "Ta_i in monoclinic HfO₂", "note": "Its own record has further notes.", "HSE06": 4.63, "DD-r²SCAN": 5.1, "HISS": 5.34, "r²SCAN": 3.79}, {"member": "Ta_i in β-Si₃N₄", "HSE06": 3.73, "DD-r²SCAN": 4.41, "HISS": 4.47, "r²SCAN": 3.03}, {"member": "Ta_i in α-Al₂O₃", "HSE06": 6.98, "DD-r²SCAN": 8.3, "HISS": 7.87, "r²SCAN": 6.17}]}, {"quantity": "the mean of the two charges' relaxation energies, in eV", "methods_and_checks": ["DFT, in supercells of 120 to 224 sites, with the screened hybrid HSE06, r²SCAN with 1/ε∞ of exact exchange (DD-r²SCAN), the middle-range hybrid HISS and plain r²SCAN. Each has its own band edges and its own curves, along the line between the two charges' minima. A small v is a vacancy. These missed their lab check: 20 in HSE06, mostly in GaN, were too large by 0.17 eV on average (53% of their mean), as an offset and not a factor, though changes within a host were good to 28%."], "members": [{"member": "Ta_i in silicon", "note": "Its own record has further notes.", "HSE06": 0.08, "DD-r²SCAN": 0.08, "HISS": 0.09, "r²SCAN": 0.07}, {"member": "Ta_i in zinc-blende GaAs"}, {"member": "Ta_i in 4H-SiC", "note": "Its own record has further notes.", "HSE06": 0.51, "DD-r²SCAN": 0.54, "r²SCAN": 0.5}, {"member": "Ta_i in monoclinic HfO₂", "note": "Its own record has further notes. r²SCAN's rests on an extended curve.", "HSE06": 1.05, "DD-r²SCAN": 1.11, "HISS": 1.15, "r²SCAN": 0.97}, {"member": "Ta_i in β-Si₃N₄", "HSE06": 0.62, "DD-r²SCAN": 0.66, "HISS": 0.65}, {"member": "Ta_i in α-Al₂O₃", "HSE06": 1.53, "DD-r²SCAN": 1.59, "HISS": 1.59, "r²SCAN": 1.5}]}, {"quantity": "the classical barrier to capturing an electron, in eV, where the level is in the gap and the curves give one under 2.5", "methods_and_checks": ["DFT, in supercells of 120 to 224 sites, with the screened hybrid HSE06, r²SCAN with 1/ε∞ of exact exchange (DD-r²SCAN), the middle-range hybrid HISS and plain r²SCAN. Each has its own band edges and its own curves, along the line between the two charges' minima. A small v is a vacancy. These missed their lab check: half of 16 in HSE06 were 0.12 to 2.3 eV where the measured activation energy is under 0.09, so a high one doesn't show that the real capture is slow."], "members": [{"member": "Ta_i in silicon", "note": "Its own record has further notes. HSE06's, DD-r²SCAN's, HISS's and r²SCAN's rest on an extended curve."}, {"member": "Ta_i in zinc-blende GaAs", "HSE06": 0.03, "DD-r²SCAN": 0.02, "HISS": 0.0}, {"member": "Ta_i in 4H-SiC", "note": "Its own record has further notes. HSE06's is 0.1 to 0.2, by where the extension begins. r²SCAN's rests on an extended curve."}, {"member": "Ta_i in monoclinic HfO₂", "note": "Its own record has further notes. HSE06's, DD-r²SCAN's, HISS's and r²SCAN's rest on an extended curve.", "HSE06": 0.02, "DD-r²SCAN": 0.0, "HISS": 0.01, "r²SCAN": 0.05}, {"member": "Ta_i in β-Si₃N₄"}, {"member": "Ta_i in α-Al₂O₃", "note": "DD-r²SCAN's and HISS's rest on an extended curve.", "HSE06": 0.01, "HISS": 0.04, "r²SCAN": 0.06}]}, {"quantity": "the classical barrier to capturing a hole, in eV, where the level is in the gap and the curves give one under 2.5", "methods_and_checks": ["DFT, in supercells of 120 to 224 sites, with the screened hybrid HSE06, r²SCAN with 1/ε∞ of exact exchange (DD-r²SCAN), the middle-range hybrid HISS and plain r²SCAN. Each has its own band edges and its own curves, along the line between the two charges' minima. A small v is a vacancy. These missed their lab check: half of 16 in HSE06 were 0.12 to 2.3 eV where the measured activation energy is under 0.09, so a high one doesn't show that the real capture is slow."], "members": [{"member": "Ta_i in silicon", "note": "Its own record has further notes. HSE06's, DD-r²SCAN's, HISS's and r²SCAN's rest on an extended curve."}, {"member": "Ta_i in zinc-blende GaAs", "note": "HSE06's and DD-r²SCAN's rest on an extended curve."}, {"member": "Ta_i in 4H-SiC", "note": "Its own record has further notes. HSE06's is over 2.5."}, {"member": "Ta_i in monoclinic HfO₂", "note": "Its own record has further notes. HSE06's is over 2.5."}, {"member": "Ta_i in β-Si₃N₄", "note": "HSE06's is over 2.5. r²SCAN's rests on an extended curve."}, {"member": "Ta_i in α-Al₂O₃", "note": "HSE06's is over 2.5."}]}]}